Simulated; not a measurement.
{"formula": "ErCo2Ge2", "space_group": "I4/mmm", "property": "optical response and colour of a metal", "method": {"name": "r²SCAN", "program": "our DFT code", "known_error": "In our tests on 21 metals, its reflectance near 633 nm missed the measured one by 4 percentage points in the median, but by 19 to 28 in copper, TiN and AuAl₂, and in an earlier test by 38 in VN."}, "notes": ["The spectrum is that of independent particles, without local fields or spin–orbit coupling. The free electrons' damping isn't calculated, but taken as 0.1 eV. The transitions between bands are smeared by 0.1 eV, and their lifetimes, which would smooth peaks and dips, are left out.", "A reflectance is a flat surface's at normal incidence, and the colour is that of its mirror reflection in daylight. They and ε are means over polarisations. The film is free-standing and has that mean ε, and the sunlight is AM1.5G. The sphere is far smaller than the wavelength, and a value for a range is a mean over photon energy.", "These are the figures of the magnetic order that is given, and can change much with that order. The plasma energy and colour can be far off if the moments are false. Its magnetic order, with its orbitals, has less symmetry than the structure, and so adds to any difference between polarisations. Domains, or warmth, would average that part out. The 4f electrons of Er are held in the core, so every transition from or to them is missing.", "The lowest plasmon is taken as the first energy at which ε₁ rises through zero with an ε₂ under 2, or under 5 if that zero is sharp. The strongest peak of energy loss can lie far higher. Over 8 eV ε₁ often grazes zero, so the plasmon can be many eV wide, and another zero could have counted. Its energy hasn't been tested against measurement.", "The remaining notes are on the crystal's structure and ground state.", "Er is calculated as trivalent, with its 4f electrons held in the core, so their moment and levels are left out. Its PAW file is pslibrary's, regenerated with an added f projector that was set by agreement with VASP.", "r²SCAN can give a metal moments that are too large, or that the real one lacks, and can choose the wrong order."], "caution": "The crystal's structure or ground state is in some doubt; see the notes after the results.", "values": {"unscreened_plasma_energy_of_free_electrons_eV": 3.62, "polarisation_of_plasmon_and_onset": "along c", "lowest_plasmon_eV": 18.34, "interband_onset_eV": null, "reflectance_percent": {"450 nm": 44, "550 nm": 41, "633 nm": 45, "650 nm": 45}, "permittivity_at_633_nm": {"ε1": 1.7, "ε2": 14}, "interband_ε2": {"0.5 eV": 58, "0.75 eV": 30, "1 eV": 23, "1.25 eV": 18, "1.5 eV": 14, "2 eV": 13, "3 eV": 11, "5 eV": 8.8}, "colour_CIELAB": {"L*": 71, "a*": 3, "b*": -1, "C*": 3}, "sunlight_absorbed_by_an_opaque_piece_percent": 48, "daylight_through_a_10_nm_film_percent": 36, "width_of_hyperbolic_range_eV": null, "absorption_of_a_small_sphere_in_water_um2_per_um3": {"400 to 700 nm": 17, "700 to 1350 nm": 8.3}, "mean_interband_ε2_from_800_to_2500_nm": 25}, "structure": {"cell": {"a": 3.976, "c": 9.79}, "sites": [["Er", "2a", 0, 0, 0], ["Co", "4d", 0, 0.5, 0.25], ["Ge", "4e", 0, 0, 0.3706]], "relaxed_in": "r²SCAN", "starting_structure": "a calculated one from the Materials Project"}, "ground_state": {"method": "r²SCAN", "program": "our DFT code", "energy_above_hull_meV_per_atom": 0, "magnetic_order_without_4f_moments": "antiferromagnetic"}, "notes_on_the_results": {"notes": ["The free electrons' plasma energy is 3.62 eV (3.2 across c and 4.3 along c). The plasmon is given for light polarised along c, where the crystal conducts best. That polarisation's ε₁ first rises through zero at 1.70 eV, but with an ε₂ of 8.5 that is too damped to count as a plasmon. The lowest zero that is sharp, or has little loss, is the plasmon at 18.34 eV.", "For light polarised along c, the ε₂ of the transitions between bands is already over 1 at 0.3 eV, the lowest energy that is looked at, so no onset is given. A clear window, in which it stays under 1 just above the plasmon, is looked for only where the plasmon lies under 5 eV.", "At 633 nm, by axis, ε is 1.6 + 16i across c and 1.9 + 9.9i along c. Depending on the polarisation, the reflectance runs from 39 to 51%, a contrast of 12 points.", "The absorption of a small sphere of it in water has no strong, clear peak between 0.5 and 5 eV, but rises to 41 μm² per μm³ by 5 eV. The sphere's plasmon needs ε₁ near −3.5 and a small ε₂.", "From 0.57 eV to 1.69 eV, ε₁ is negative for one polarisation and positive for another, and that is the widest of several such stretches. But to count as hyperbolic it has to be larger in size than ε₂ in both, and no such range is 0.05 eV wide. Within that stretch it comes nearest at 0.73 eV, where ε is −9.7 + 34i across c and −57 + 35i along c.", "The order of its spins splits polarisations that the structure makes alike, so its contrast between polarisations and any hyperbolic range may owe something to that order, and aren't given as values.", "The remaining notes are on the crystal's structure and ground state.", "In its magnetic order, a distortion strains the crystal by up to 1.2%, which is averaged out in the structure that is given."]}, "run_times": {"this_property": ["Our DFT code, r²SCAN single point with independent-particle optics (10 atoms, 600 k-points, 78 empty bands, spin-polarised): 62 min on 16 vCPUs (AMD EPYC)."]}}